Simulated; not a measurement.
{"formula": "Na2Cu2ZrS4", "space_group": "C2/m", "property": "point defect", "of": {"defect": "N on S's site", "site": ["S", "4i", 0.4891, 0, 0.2469]}, "method": {"name": "r²SCAN supercell at one k-point, searched from several starting structures in PBEsol, corrected for its size, and set against HSE06's band edges", "program": "VASP 6.6.1, with our DFT code for the band edges and the permittivity, and pydefect 0.10.1 for the correction", "known_error": "Twenty-four acceptors' levels were 0.26 eV from measured ones on average, and mostly too deep; formation energies were 0.5 eV off for Schottky and Frenkel pairs, nearly all in halides, and a like calculation of neutral oxygen vacancies was 0.8 eV off."}, "notes": ["N₂ is taken as no richer than at 1000 K and 1 bar, and all else is at 0 K.", "Only the nearest neighbours are listed, so longer bonds may be left out.", "The remaining notes are on the crystal's structure and ground state.", "r²SCAN puts Cu's and Ag's filled d levels too high, so such a compound's gap is typically 0.6 to 1.1 eV too narrow, and can close."], "caution": "Some of these results are doubtful; see the notes after them.", "structure": {"cell": {"a": 13.676, "b": 3.728, "c": 7.068, "beta": 112.45}, "sites": [["Na", "4i", 0.138, 0, 0.5591], ["Cu", "4i", 0.32, 0, 0.0116], ["Zr", "2a", 0, 0, 0], ["S", "4i", 0.2045, 0, 0.2008], ["S", "4i", 0.4891, 0, 0.2469]], "relaxed_in": "r²SCAN", "starting_structure": "a calculated one from the Materials Project"}, "values": {"host_band_gap_eV": 0.73, "stable_charges": [0, -1], "further_charges_may_be_stable": true, "transition_levels": [{"charges": "0/-1", "above_valence_band_eV": null, "below_conduction_band_eV": null}], "formation_energy_with_fermi_level_at_valence_band_top_eV": {"0": null, "-1": 2.31}, "formation_energy_with_fermi_level_in_mid_gap_eV": 1.95, "growth_for_these_energies": {"favours_the_defect": "most", "chemical_potentials_from_elements_at_0_K_eV": {"N": -1.03, "S": -0.73}, "in_equilibrium_with": ["elemental Cu", "N₂ gas at 1000 K and 1 bar", "solid NaCu₅S₃ from our own calculations", "solid Na₂ZrS₃ from the Materials Project", "solid NaCuZrS₃ from the Materials Project"]}}, "ground_state": {"method": "r²SCAN", "program": "our DFT code", "energy_above_hull_meV_per_atom": 1, "magnetic_order": "none"}, "notes_on_the_results": {"notes": ["Charges from +1 to −1 were calculated, in a supercell of 54 atoms whose images lie 9.5 Å apart. There, at one mean-value k-point, away from Γ, VASP relaxed eleven defect structures with PBEsol, and then, with r²SCAN, the best at each charge that the defect held. A relaxation stops, often at its first step in the second functional, once it is predicted to gain under 4 meV more in the first or 8 meV in the second, and that gain is counted. One that runs out of steps may have up to 50 meV left. The size correction (after Kumagai and Oba) uses a static permittivity of 12 to 33 by axis, from our DFT code's perturbation theory with r²SCAN. That functional gives this crystal a direct gap of only 0.11 eV, so the permittivity is a rough one, from a coarse k-mesh that avoids the points of high symmetry. Of two sites it is on the one that is lowest at a charge of −1, by 0.94 eV in PBEsol. Its other charges were started only there, and on another site its levels may differ.", "Aligned by the mean electrostatic potential, HSE06's valence-band top lies 0.56 eV below r²SCAN's, and its conduction-band bottom 0.05 eV above r²SCAN's, whose gap is 0.11 eV with the supercell's settings. Unless it is said below, a deep level stays put while those edges move, so its depth changes by that edge's shift.", "The level (0/−1) isn't settled: at a charge of 0, not every starting structure settled in the search for a distortion that traps its hole. It isn't known whether the defect can turn positive.", "At a charge of −1, it has 2 Zr at 2.02 Å and 1 Cu at 2.04 Å, where S had 1 Cu at 2.27 Å, 2 Zr at 2.60 Å and 2 Na at 3.01 Å (of which 2 Na are now 3.35 Å away), and lies 0.5 Å off the site.", "These further numbers aren't settled. By r²SCAN's own states, at +1, 0 and −1, (0/−1) lies 3.94 eV inside the valence band. A level so far inside a band says little of the defect, since one of its two states is then far from the lowest at its charge.", "These numbers aren't settled, and are only for information. With the Fermi level at the valence-band top, the formation energy came out at 2.29 eV or less at a charge of 0. A bound isn't a run's energy, but that of the next charge with a weakly bound carrier added.", "With the Fermi level at the valence-band top, the formation energy is 5.82 eV at a charge of +1. By these runs that charge is never stable, and in a larger cell the defect may not keep it."]}, "run_times": {"this_property": ["Our DFT code, r²SCAN single point (9 atoms, 60 k-points): 8 s on 4 vCPUs (Intel Xeon).", "Our DFT code, HSE06 single point with band energies, 2 runs (9 atoms, 108 k-points): 36 s (bands at 1 k-point) and 93 s (bands at 5 k-points) on 16 vCPUs.", "Our DFT code, HSE06 single point (9 atoms, 108 k-points): 43 s on 16 vCPUs (Intel Xeon).", "Our DFT code, r²SCAN single point with band energies (9 atoms, 108 k-points, bands at 4 k-points): 11 s on 4 vCPUs (Intel Xeon).", "Our DFT code, r²SCAN DFPT permittivity and Born charges with their ground state (9 atoms, 60 k-points): 48 s on 16 vCPUs (AMD EPYC).", "Our DFT code, r²SCAN DFPT Γ-point phonons with their ground state (9 atoms, 60 k-points): 7.0 min on 16 vCPUs (Intel Xeon).", "pydefect, finite-size charge corrections, 10 runs: 2 to 4 s each on 4 vCPUs (Intel Xeon), summing to 31 s.", "Its runs, timed or not, include those on the perfect crystal, and any on an element, but not those behind its hull of competing phases."]}}